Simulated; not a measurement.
{"formula": "Cu2AuAsSe4", "space_group": "I-42m", "property": "optical response and colour of a metal", "method": {"name": "r²SCAN", "program": "dft", "known_error": "In our tests on 21 metals, its reflectance near 633 nm missed the measured one by 4 percentage points in the median, but by 19 to 28 in copper, TiN and AuAl₂, and in an earlier test by 38 in VN."}, "notes": ["The spectrum is that of independent particles, without local fields or spin–orbit coupling. The free electrons' damping isn't calculated, but taken as 0.1 eV. The transitions between bands are smeared by 0.1 eV, and their lifetimes, which would smooth peaks and dips, are left out.", "A reflectance is a flat surface's at normal incidence, and the colour is that of its mirror reflection in daylight. They and ε are means over polarisations. The film is free-standing and has that mean ε, and the sunlight is AM1.5G. The sphere is far smaller than the wavelength, and a value for a range is a mean over photon energy. The dip is the lowest clear local minimum from 390 to 750 nm, and its place is only rough.", "r²SCAN puts the filled d bands of Cu too high, so any transitions from them begin too low, in a true metal by some tenths of an eV.", "The remaining notes are on the crystal's structure and ground state.", "r²SCAN puts Cu's and Ag's filled d levels too high, so such a compound's gap is typically 0.6 to 1.1 eV too narrow, and can close."], "caution": "Some of these results are doubtful; see the notes after them.", "values": {"unscreened_plasma_energy_of_free_electrons_eV": null, "polarisation_of_plasmon_and_onset": "none, as they are those of the mean ε", "lowest_plasmon_eV": null, "interband_onset_eV": null, "reflectance_percent": {"450 nm": 35, "550 nm": 41, "633 nm": 36, "650 nm": 34}, "permittivity_at_633_nm": {"ε1": 11, "ε2": 8.1}, "dip_in_reflectance": {"wavelength_nm": 400, "reflectance_percent": 31}, "interband_ε2": {"0.5 eV": 36, "0.75 eV": 30, "1 eV": 12, "1.25 eV": 7.3, "1.5 eV": 6.0, "2 eV": 8.7, "3 eV": 7.8, "5 eV": 4.6}, "colour_CIELAB": {"L*": 69, "a*": -7, "b*": 5, "C*": 9}, "sunlight_absorbed_by_an_opaque_piece_percent": 62, "daylight_through_a_10_nm_film_percent": 35, "width_of_hyperbolic_range_eV": 0.0, "absorption_of_a_small_sphere_in_water_um2_per_um3": {"400 to 700 nm": 14, "700 to 1350 nm": 8.4}, "mean_interband_ε2_from_800_to_2500_nm": 19}, "structure": {"cell": {"a": 5.747, "c": 10.959}, "sites": [["Cu", "4d", 0, 0.5, 0.25], ["Au", "2a", 0, 0, 0], ["As", "2b", 0, 0, 0.5], ["Se", "8i", 0.2389, 0.2389, 0.3653]], "relaxed_in": "r²SCAN", "starting_structure": "a calculated one from the Alexandria database"}, "ground_state": {"method": "r²SCAN", "program": "dft", "energy_above_hull_meV_per_atom": 67, "magnetic_order": "none"}, "notes_on_the_results": {"notes": ["In this method it is a semimetal, whose few free carriers depend on how the Fermi level is smeared. Their plasma energy comes out about 1.3 eV, which is too rough to count as a value, and the plasmon gets none either.", "Up to 8 eV, the mean ε₂ of the transitions between bands has local peaks of 48 at 0.6 eV, 14 at 2.3 eV and 8.5 at 6.5 eV. It is already over 1 at 0.3 eV, the lowest energy that is looked at, so no onset is given.", "At 633 nm, depending on the polarisation, it reflects 34% across c and 39% along c, a contrast of 5 points.", "Between 0.5 and 5 eV, a small sphere of it in water absorbs with its most prominent peak at 4.72 eV, where its cross-section for each volume is 44 μm² per μm³ and ε is 2.0 + 5.0i for the polarisation that absorbs most. The sphere's plasmon needs ε₁ near −3.5 and a small ε₂.", "From 7.46 eV to 8 eV, the highest that is looked at, ε₁ is negative for one polarisation and positive for another, and that is the widest of several such stretches. But to count as hyperbolic it has to be larger in size than ε₂ in both, and no such range is 0.05 eV wide. Within that stretch it comes nearest at 7.92 eV, where ε is 0.94 + 5.7i across c and −1.6 + 5.3i along c."]}, "run_times": {"this_property": ["r²SCAN single point with independent-particle optics (8 atoms, 392 k-points, 52 empty bands): 22 min on 4 vCPUs (AMD EPYC)."]}}